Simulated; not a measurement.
{"formula": "TlPbSnBr5", "space_group": "C2/c", "property": "relaxed structure and formation energy", "method": {"name": "r²SCAN+rVV10", "program": "dft"}, "notes": ["A learned potential took the relaxation's first steps, and DFT finished it. No distortion of lower symmetry was looked for, except any that an order of spins or orbitals brings, so the crystal may be unstable against one.", "The values with spin–orbit coupling rest on a further run, with no atom moved. All the others leave it out. In our tests on four compounds of Pb, formation energies lay 0.12 eV per atom below measured enthalpies on average without the coupling, and 0.03 below with it.", "The hull is built from a list of measured and predicted phases of these elements, in the same method. Most of those were relaxed by a learned potential and then loosely by DFT, which in a few left the potential's cell as it was.", "Without spin–orbit coupling, which lowers free atoms of Tl, Pb, Bi and Po, the cohesive energy is too high.", "A label such as Br1 counts that element's sites, in the structure's order.", "The formation energy is relative to hcp Tl, fcc Pb, grey Sn and solid Br₂.", "Our list of phases has no other structure of this formula, so none was compared.", "Without spin–orbit coupling, the gap in r²SCAN+rVV10 of a halide of Tl or Pb is typically about 10% too narrow.", "With spin–orbit coupling a gap in r²SCAN+rVV10 is usually too narrow, so it needn't be nearer the real one than the gap without."], "structure": {"cell": {"a": 10.666, "b": 11.732, "c": 10.217, "beta": 112.62}, "sites": [["Tl", "4e", 0, 0.0839, 0.25], ["Pb", "4c", 0.25, 0.25, 0], ["Sn", "4e", 0, 0.5069, 0.25], ["Br", "4e", 0, 0.8116, 0.25], ["Br", "8f", 0.0137, 0.3398, 0.0691], ["Br", "8f", 0.2045, 0.0105, 0.0868]], "relaxed_in": "r²SCAN+rVV10", "before_relaxation": {"source": "a calculated one from the Alexandria database", "space_group": "C2/c", "cell": {"a": 10.857, "b": 12.052, "c": 10.692, "beta": 112.89}, "sites": [["Tl", "4e", 0, 0.0696, 0.25], ["Pb", "4c", 0.25, 0.25, 0], ["Sn", "4e", 0, 0.499, 0.25], ["Br", "4e", 0, 0.7985, 0.25], ["Br", "8f", 0.0227, 0.3364, 0.0784], ["Br", "8f", 0.2062, 0.0162, 0.0846]]}}, "values": {"formation_energy_eV_per_atom": -0.882, "energy_above_hull_meV_per_atom": 86, "cohesive_energy_eV_per_atom": 2.92, "band_gap_eV": 2.6, "gap_is_direct": false, "least_direct_gap_eV": 2.83, "density_g_per_cm3": 5.23, "volume_Å3_per_atom": 36.88, "magnetic_order": "none", "formation_energy_with_spin_orbit_eV_per_atom": -0.821, "band_gap_with_spin_orbit_eV": 2.15, "least_direct_gap_with_spin_orbit_eV": 2.3, "dimensions_of_bonding": 3, "is_polar": false, "nearest_neighbours_Å": {"Sn–Br": 2.74, "Pb–Br": 2.99, "Tl–Br": 3.19}, "neighbours": {"Tl": "7 Br at 3.19 to 3.56 Å", "Pb": "6 Br (2 at 2.99, 2 at 3.04 and 2 at 3.05 Å) [PbBr₆ octahedron, angles 75 to 105°]", "Sn": "4 Br (2 at 2.74 and 2 at 2.94 Å) [SnBr₄, with angles of 87, 88, 94 and 178°]", "Br1": "2 Pb at 2.99 Å and 1 Tl at 3.19 Å", "Br2": "1 Sn at 2.74 Å, 1 Pb at 3.05 Å (Sn–Br–Pb 132°) and 1 Tl at 3.56 Å", "Br3": "1 Sn at 2.94 Å, 1 Pb at 3.04 Å and 2 Tl at 3.33 and 3.47 Å"}, "lowest_mixture_of_other_formulas": [{"formula": "TlPb2Br5", "space_group": "P2_1/c", "share_of_atoms": 0.5, "formation_energy_eV_per_atom": -1.051, "structure_is_from": "the Materials Project"}, {"formula": "TlSn2Br5", "space_group": "I4/mcm", "share_of_atoms": 0.5, "formation_energy_eV_per_atom": -0.884, "structure_is_from": "the Materials Project"}], "energy_above_that_mixture_meV_per_atom": 86}, "notes_on_the_results": {"notes": ["Through its 7 Br, Tl shares edges with 2 Tl, 4 Pb and 1 Sn, and corners with 4 Sn. Through its 6 Br, Pb shares edges with 4 Tl, and corners with 2 Pb (Pb–Br–Pb 152°) and 4 Sn. Through its 4 Br, Sn shares an edge with 1 Tl, and corners with 4 Tl and 4 Pb.", "No moments survive from a start with parallel spins.", "The band gap is indirect, from a point near k = (0.71, 0, −0.54) to Γ. The least direct gap lies at Γ. Here k is in the reciprocal axes of the conventional cell."], "on_the_method": {"known_error": "On compounds with a large volume per atom in our tests, it missed measured formation enthalpies by 0.06 eV per atom and volumes by 1.7% on average. Its competing phases and elements may have used any of our builds. Put on one zero, their energies agreed within 0.13 meV per atom in nine of ten, but about one magnetic run in fifty ended in another state."}}, "run_times": {"relaxation_and_ground_state": ["The learned potential PET-MAD, first guess at the structure, which DFT may not use (16 atoms): 9 s on 4 vCPUs (AMD EPYC).", "r²SCAN+rVV10 single point (16 atoms, 18 k-points, spin-polarised): 7 s on 16 vCPUs (Intel Xeon).", "r²SCAN+rVV10 single point (16 atoms, 12 k-points): 14 s on 4 vCPUs (Intel Xeon).", "r²SCAN+rVV10 relaxation, 2 runs (16 atoms): 19 s (18 k-points, 9 steps) and 29 s (96 k-points, 5 steps) on 16 vCPUs (Intel Xeon).", "r²SCAN+rVV10 single point with band energies, 3 runs (16 atoms, 18 k-points): from 19 s (bands at 48 k-points) to 25 s (bands at 27 k-points) on 16 vCPUs (Intel Xeon), summing to 65 s.", "r²SCAN+rVV10+SOC single point with band energies, 2 runs (16 atoms, 12 k-points): 27 s (bands at 12 k-points) and 32 s (with a search for the band edges over many further k-points) on 16 vCPUs (Intel Xeon).", "Together these used 49 vCPU-minutes."]}}